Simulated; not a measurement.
{"formula": "ScRh3Zn2", "space_group": "P-3m1", "property": "optical response and colour of a metal", "method": {"name": "r²SCAN", "program": "dft", "known_error": "In our tests on 21 metals, its reflectance near 633 nm missed the measured one by 4 percentage points in the median, but by 19 to 28 in copper, TiN and AuAl₂, and in an earlier test by 38 in VN."}, "notes": ["The spectrum is that of independent particles, without local fields or spin–orbit coupling. The free electrons' damping isn't calculated, but taken as 0.1 eV. The transitions between bands are smeared by 0.1 eV, and their lifetimes, which would smooth peaks and dips, are left out.", "A reflectance is a flat surface's at normal incidence, and the colour is that of its mirror reflection in daylight. They and ε are means over polarisations. The film is free-standing and has that mean ε, and the sunlight is AM1.5G. The sphere is far smaller than the wavelength, and a value for a range is a mean over photon energy.", "The lowest plasmon is taken as the first energy at which ε₁ rises through zero with an ε₂ under 2, or under 5 if that zero is sharp. The strongest peak of energy loss can lie far higher. Over 8 eV ε₁ often grazes zero, so the plasmon can be many eV wide, and another zero could have counted. Its energy hasn't been tested against measurement."], "caution": "The crystal's structure or ground state is in some doubt; see the notes after the results.", "values": {"unscreened_plasma_energy_of_free_electrons_eV": 4.45, "least_unscreened_plasma_energy_over_polarisations_eV": 3.91, "polarisation_of_plasmon_and_onset": "across c", "lowest_plasmon_eV": 12.44, "interband_onset_eV": null, "reflectance_percent": {"450 nm": 48, "550 nm": 48, "633 nm": 56, "650 nm": 56}, "permittivity_at_633_nm": {"ε1": -3.1, "ε2": 19}, "interband_ε2": {"0.5 eV": 63, "0.75 eV": 40, "1 eV": 30, "1.25 eV": 17, "1.5 eV": 17, "2 eV": 17, "3 eV": 12, "5 eV": 9.8}, "plasmonic_quality_−ε1/ε2_at_633_nm": 0.17, "colour_CIELAB": {"L*": 76, "a*": 5, "b*": 3, "C*": 6}, "sunlight_absorbed_by_an_opaque_piece_percent": 41, "daylight_through_a_10_nm_film_percent": 29, "width_of_hyperbolic_range_eV": 0.0, "absorption_of_a_small_sphere_in_water_um2_per_um3": {"400 to 700 nm": 17, "700 to 1350 nm": 6.4}, "mean_interband_ε2_from_800_to_2500_nm": 30}, "structure": {"cell": {"a": 4.323, "c": 10.571}, "sites": [["Sc", "2d", "1/3", "2/3", 0.1707], ["Rh", "2c", 0, 0, 0.2569], ["Rh", "2d", "1/3", "2/3", 0.4222], ["Rh", "2d", "1/3", "2/3", 0.9167], ["Zn", "1a", 0, 0, 0], ["Zn", "1b", 0, 0, 0.5], ["Zn", "2d", "1/3", "2/3", 0.6646]], "relaxed_in": "r²SCAN", "starting_structure": "a calculated one from the Alexandria database"}, "ground_state": {"method": "r²SCAN", "program": "dft", "energy_above_hull_meV_per_atom": 14, "magnetic_order": "none"}, "notes_on_the_results": {"notes": ["The free electrons' plasma energy is 4.45 eV (4.7 across c and 3.9 along c). The plasmon is given for light polarised across c, where the crystal conducts best. That polarisation's ε₁ first rises through zero at 1.54 eV, but with an ε₂ of 19 that is too damped to count as a plasmon. The lowest zero that is sharp, or has little loss, is the plasmon at 12.44 eV.", "For light polarised across c, the ε₂ of the transitions between bands is already over 1 at 0.3 eV, the lowest energy that is looked at, so no onset is given. A clear window, in which it stays under 1 just above the plasmon, is looked for only where the plasmon lies under 5 eV.", "The absorption of a small sphere of it in water has no strong, clear peak between 0.5 and 5 eV, but rises to 54 μm² per μm³ by 5 eV. The sphere's plasmon needs ε₁ near −3.5 and a small ε₂.", "From 2.62 eV to 3.12 eV, ε₁ is negative for one polarisation and positive for another, and that is the widest of several such stretches. But to count as hyperbolic it has to be larger in size than ε₂ in both, and no such range is 0.05 eV wide. Within that stretch it comes nearest at 2.80 eV, where ε is −1.1 + 14i across c and 1.0 + 12i along c.", "The remaining notes are on the crystal's structure and ground state.", "The crystal lies 14 meV per atom above another structure of this formula, one from OQMD in space group P-3m1 too but with its atoms arranged differently."]}, "run_times": {"this_property": ["r²SCAN single point with independent-particle optics (12 atoms, 400 k-points, 181 bands, k·p interpolation between the k-points): 4.2 min on 4 vCPUs (Intel Xeon)."]}}